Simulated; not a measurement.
{"property": "core-level binding energies and their shifts (XPS)", "surface": "bare W(110)", "species": "Ti(NMe2)4 (tetrakis(dimethylamido)titanium), after a reaction on the surface. It is split into C8H23N4Ti (bonded to the surface's W) and H (bonded to the surface's W). Within the adsorbate 2 C–H bonds opened and 1 Ti–H bond formed.", "structure_from": "r²SCAN+rVV10 in our DFT code relaxed it, after a search with a learned potential. That search was for the whole adsorbate and met this product on the way, so other products may lie lower, and the barrier to it wasn't calculated. In that functional it lies at -4.99 eV from the clean slab and the free adsorbate.", "series": ["Core levels of the products of the adsorption of compounds of Ti on bare W(110), changing the ligands", "Core levels of the products of the adsorption of the compounds M(NMe2)4 on bare W(110), changing the central atom M", "Core levels of the products of the adsorption of Ti(NMe2)4 on the close-packed faces of bare metals, changing the metal", "Core levels of the products of the adsorption of Ti(NMe2)4 on the metals, nitrides and oxides that meet in selective deposition, changing the surface"], "slab": "The slab was cut from the bulk crystal, with 4 atomic layers. The lowest 2 are held at the bulk's places. Here its cell has 64 W, Ti, 8 C, 4 N and 24 H in all, on 1.13 nm², which makes 0.88 of the added species per nm².", "definition": "A binding energy is the energy that takes one electron out of that atom's core shell, with the other electrons relaxed and the nuclei held, as in the main line of an X-ray photoelectron spectrum (XPS). It counts from the Fermi level. For a shift from a gas, the clean face's work function is added. A shift is this line less the other, so that a positive one is a higher binding energy. Its initial-state part is the change in the depth of the shell's Kohn–Sham level without a hole, and its final-state part is the rest, which is negative where the hole is better screened. Satellites, multiplets and vibrations are left out.", "method": "Plane-wave PAW DFT in VASP 6.6.1, in r²SCAN, RPBE and PBEsol, all on that one structure, with a cutoff of 450 eV, real-space projectors, Gaussian smearing of 0.15 eV, a Γ-centred 3×3 mesh, and the Coulomb kernel cut off across the vacuum. The PAW files are W_sv_GW, Ti_sv, C, N_GW and H. Each energy is the difference of two self-consistent total energies, with and without the hole (ΔSCF). The hole is spherical and has no spin, and the rest of the core is frozen. The runs have no spin. The electron goes to the Fermi level. Our own classical correction, for a charge and its mirror image with the calculated dipole, takes out the repulsion of the hole's periodic images. Charges are Bader's, from critic2, and count the hole's own. They're only a rough guide to a shift, since a hole makes its atom's basin swell, and the border between two atoms of one element moves easily. So a species' gain of Bader electrons overstates what the hole draws from the slab, most of all where its atom is bonded to the surface. A bond here is a distance within about 0.4 Å of the sum of two covalent radii.", "scale": "The calculation gives only differences, so each functional is made to match one measured line of each element, which no shift depends on: Ti 2p3/2 at 453.8 eV from the Fermi level in titanium (as given by the X-Ray Data Booklet); N 1s at 405.52 eV in NH3 gas (as given by Jana and Herbert, 2023); C 1s at 290.84 eV in CH4 gas (as given by Wang and Chong, 2025); W 4f7/2 at 31.4 eV from the Fermi level in tungsten (as given by the X-Ray Data Booklet).", "known_errors": "Our lab check was on faces of metals, clean and with atoms or small molecules. r²SCAN missed 19 measured shifts of the substrate's own top atoms by 0.07 eV on average, or 20% of their mean size (RPBE by 0.06 eV and PBEsol by 0.06 eV), and by 0.1 at most, and had the right sign in 15 of the 15 of 0.2 eV or more. It missed 34 binding energies by 0.20 eV on average, or 0.05% (RPBE by 0.26 eV and PBEsol by 0.27 eV), and by 0.7 at most. In a change of those from one species or surface to another it missed by 0.29 eV, or 23% of the changes' mean size. That met our own marks. It had no case like this one, with such a species on this sort of substrate, so these values' errors may be larger. A transition metal's own line in a compound is less sure: r²SCAN missed 6 measured shifts of Ti, Cr, Fe and Co between gases by 0.45 eV on average, or 18% (HSE06 by 0.30 eV). The scale of Ti is set in a metallic crystal, and carries over to other materials less well. On such scales r²SCAN's binding energies of gases were off from measurements by -0.1 to +0.1 eV for Sn, -1.2 to -0.3 eV for Ti, -1.1 to -0.3 eV for Cr, +0.3 to +0.4 eV for Fe and +0.2 to +0.9 eV for Co (at most 0.3%), and no other element was tested. A distance between such a line and another element's has that error too, and shifts between like compounds should be surer. On the molecules by which we chose the PAW files, r²SCAN's shifts differed on average from those of all-electron PySCF, whose whole core relaxes, by 0.09 eV for Ti (3%; 3 molecules; 0.10 eV in the final-state part alone), 0.04 eV for N (1%; 8 molecules; 0.02 eV in the final-state part alone), 0.05 eV for C (1%; 10 molecules; 0.03 eV in the final-state part alone) and 0.07 eV for W (1%; 4 molecules; 0.03 eV in the final-state part alone). In tests on Al, Cu or Ru, a line moved by 0.02 eV on average and 0.07 at most with the holes twice as far apart, at the same coverage (6 holes, in PBEsol); by 0.01 eV on average and 0.02 at most with a finer k-mesh (6 holes, in PBEsol); by 0.04 eV on average and 0.14 at most with a cutoff of 600 eV and exact projectors (6 holes, in r²SCAN). At the top of a tall species the holes' distance moved one by 0.11 eV. No thicker slab of a metal was tested. No shift of a surface species from a free molecule was checked against measurements, and such a one also has the error of the face's vacuum level. The lines are for this coverage, and include the field of the species in the other cells. In three PBEsol tests outside metals, a quarter of the coverage moved a line by 0.14 to 0.37 eV, or 14 to 27% of the species' change to the vacuum level. A line also depends on its structure: bonds 0.02 Å shorter moved one molecule's Hf 4f by 0.22 eV.", "not_calculated": "The lines of 1 further sort of atom in or beside the species.", "substrate": {"about": "Its own lines are of a hole in a supercell of 64 atoms of the bulk crystal, at the slab's calculated lattice. The scales' crystals have lattices of their own, so even a pure metal's line can differ a little from the one that sets its scale.", "binding_energy_eV": {"W 4f7/2": {"r²SCAN": 31.39, "RPBE": 31.39, "PBEsol": 31.39}}, "clean_face's_work_function_eV": {"r²SCAN": 4.92, "RPBE": 4.68, "PBEsol": 4.92}, "work_function_with_the_species_in_r²SCAN_eV": 3.01}, "lines": [{"line": "Ti 2p3/2", "atom": "Ti1", "which_is": "Ti in C8H23N4Ti, bonded to H and 4 N", "atoms_like_it_with_itself": 1, "bond_lengths_ang": {"H": [1.88], "N": [1.95, 2.01, 2.03, 2.05]}, "height_over_the_clean_face's_outermost_heavy_atom_ang": 2.7, "doubt": "So cases with and without spin compare poorly.", "binding_energy_eV": {"RPBE": 454.86, "PBEsol": 454.83}, "shifts": [{"from": "free Ti(NMe2)4's Ti bonded to 4 N", "eV": {"RPBE": -0.85, "PBEsol": -0.56}, "initial-state_part_in_r²SCAN_eV": 2.34, "final-state_part_in_r²SCAN_eV": -3.1}], "in_r²SCAN": {"bader_charge_without_and_with_the_hole_e": [1.91, 1.53], "species'_gain_of_bader_electrons_with_the_hole": 1.08, "correction_for_the_hole's_images_already_included_eV": 0.0}}, {"line": "N 1s", "atom": "N2", "which_is": "N in C8H23N4Ti, bonded to 2 C and Ti, and to W of the surface", "atoms_like_it_with_itself": 3, "bond_lengths_ang": {"C": [1.44, 1.46], "Ti": [2.01], "surface W": [2.21]}, "height_over_the_clean_face's_outermost_heavy_atom_ang": 2.4, "binding_energy_eV": {"r²SCAN": 398.83, "RPBE": 398.83, "PBEsol": 399.0}, "shifts": [{"from": "free Ti(NMe2)4's N bonded to 2 C and Ti", "eV": {"r²SCAN": 0.91, "RPBE": 0.75, "PBEsol": 0.92}, "initial-state_part_in_r²SCAN_eV": 3.24, "final-state_part_in_r²SCAN_eV": -2.33}], "in_r²SCAN": {"bader_charge_without_and_with_the_hole_e": [-1.31, -1.24], "species'_gain_of_bader_electrons_with_the_hole": 0.79, "range_of_the_like_atoms'_initial-state_shifts_from_this_one_eV": [-0.31, 0.14], "correction_for_the_hole's_images_already_included_eV": 0.0}}, {"line": "C 1s", "atom": "C3", "which_is": "C in C8H23N4Ti, bonded to 2 H and N, and to 3 W of the surface", "atoms_like_it_with_itself": 2, "bond_lengths_ang": {"H": [1.11, 1.13], "N": [1.44], "surface W": [2.27, 2.4, 2.59]}, "height_over_the_clean_face's_outermost_heavy_atom_ang": 1.8, "binding_energy_eV": {"r²SCAN": 285.47, "RPBE": 285.47, "PBEsol": 285.54}, "shifts": [{"from": "free Ti(NMe2)4's C bonded to 3 H and N (the mean of 8 such atoms, at 290.83 eV in r²SCAN, which lie from 290.77 to 290.88)", "eV": {"r²SCAN": -0.45, "RPBE": -0.6, "PBEsol": -0.34}, "initial-state_part_in_r²SCAN_eV": 2.85, "final-state_part_in_r²SCAN_eV": -3.3}], "in_r²SCAN": {"bader_charge_without_and_with_the_hole_e": [-0.12, -0.91], "range_of_the_like_atoms'_initial-state_shifts_from_this_one_eV": [0.0, 0.05], "correction_for_the_hole's_images_already_included_eV": 0.0}}, {"line": "N 1s", "atom": "N4", "which_is": "N in C8H23N4Ti, bonded to 2 C and Ti", "atoms_like_it_with_itself": 1, "bond_lengths_ang": {"C": [1.45, 1.45], "Ti": [1.95]}, "height_over_the_clean_face's_outermost_heavy_atom_ang": 4.6, "doubt": "With a hole in every cell the work function is under 2 eV, so the species probably draws too many electrons. In one such test, putting the holes twice as far apart cut those by 30%, and the line by 0.11 eV. The hole draws much of an electron from the slab, although it lies over 4 Å above the surface. That state may be weak in a spectrum, whose main line would then lie higher.", "binding_energy_eV": {"r²SCAN": 398.23, "RPBE": 398.21, "PBEsol": 398.36}, "shifts": [{"from": "free Ti(NMe2)4's N bonded to 2 C and Ti", "eV": {"r²SCAN": 0.31, "RPBE": 0.12, "PBEsol": 0.28}, "initial-state_part_in_r²SCAN_eV": 2.1, "final-state_part_in_r²SCAN_eV": -1.79}], "in_r²SCAN": {"bader_charge_without_and_with_the_hole_e": [-1.24, -1.18], "species'_gain_of_bader_electrons_with_the_hole": 0.8, "correction_for_the_hole's_images_already_included_eV": -0.11}}, {"line": "C 1s", "atom": "C5", "which_is": "C in C8H23N4Ti, bonded to 3 H and N", "atoms_like_it_with_itself": 6, "bond_lengths_ang": {"H": [1.09, 1.1, 1.1], "N": [1.45]}, "height_over_the_clean_face's_outermost_heavy_atom_ang": 5.2, "doubt": "With a hole in every cell the work function is under 2 eV, so the species probably draws too many electrons. In one such test, putting the holes twice as far apart cut those by 30%, and the line by 0.11 eV. The hole draws much of an electron from the slab, although it lies over 4 Å above the surface. That state may be weak in a spectrum, whose main line would then lie higher.", "binding_energy_eV": {"r²SCAN": 286.45, "RPBE": 286.38, "PBEsol": 286.37}, "shifts": [{"from": "free Ti(NMe2)4's C bonded to 3 H and N (the mean of 8 such atoms, at 290.83 eV in r²SCAN, which lie from 290.77 to 290.88)", "eV": {"r²SCAN": 0.54, "RPBE": 0.31, "PBEsol": 0.48}, "initial-state_part_in_r²SCAN_eV": 2.05, "final-state_part_in_r²SCAN_eV": -1.51}], "in_r²SCAN": {"bader_charge_without_and_with_the_hole_e": [0.38, -0.77], "species'_gain_of_bader_electrons_with_the_hole": 0.8, "range_of_the_like_atoms'_initial-state_shifts_from_this_one_eV": [-0.06, 0.16], "correction_for_the_hole's_images_already_included_eV": -0.12}}, {"line": "W 4f7/2", "atom": "W6", "which_is": "surface W bonded to H and 10 W, and to N and C of the species", "atoms_like_it_with_itself": 2, "bond_lengths_ang": {"H": [1.9], "W": "2.68 to 3.33", "species N": [2.21], "species C": [2.27]}, "height_over_the_clean_face's_outermost_heavy_atom_ang": 0.2, "binding_energy_eV": {"r²SCAN": 31.53, "RPBE": 31.52, "PBEsol": 31.51}, "shifts": [{"from": "the substrate's own line", "eV": {"r²SCAN": 0.14, "RPBE": 0.13, "PBEsol": 0.12}, "initial-state_part_in_r²SCAN_eV": 0.24, "final-state_part_in_r²SCAN_eV": -0.1}], "in_r²SCAN": {"bader_charge_without_and_with_the_hole_e": [0.45, -0.12], "correction_for_the_hole's_images_already_included_eV": 0.0}}, {"line": "W 4f7/2", "atom": "W7", "which_is": "surface W bonded to H and 10 W", "atoms_like_it_with_itself": 2, "bond_lengths_ang": {"H": [2.05], "W": "2.67 to 3.17"}, "height_over_the_clean_face's_outermost_heavy_atom_ang": 0.0, "binding_energy_eV": {"r²SCAN": 31.13, "RPBE": 31.13, "PBEsol": 31.13}, "shifts": [{"from": "the substrate's own line", "eV": {"r²SCAN": -0.27, "RPBE": -0.26, "PBEsol": -0.26}, "initial-state_part_in_r²SCAN_eV": -0.09, "final-state_part_in_r²SCAN_eV": -0.18}], "in_r²SCAN": {"bader_charge_without_and_with_the_hole_e": [0.07, -0.52], "correction_for_the_hole's_images_already_included_eV": 0.0}}, {"line": "W 4f7/2", "atom": "W8", "which_is": "surface W bonded to H and 10 W, and to C of the species", "atoms_like_it_with_itself": 3, "bond_lengths_ang": {"H": [2.15], "W": "2.67 to 3.16", "species C": [2.4]}, "height_over_the_clean_face's_outermost_heavy_atom_ang": 0.0, "binding_energy_eV": {"r²SCAN": 31.2, "RPBE": 31.2, "PBEsol": 31.2}, "shifts": [{"from": "the substrate's own line", "eV": {"r²SCAN": -0.2, "RPBE": -0.19, "PBEsol": -0.19}, "initial-state_part_in_r²SCAN_eV": -0.05, "final-state_part_in_r²SCAN_eV": -0.15}], "in_r²SCAN": {"bader_charge_without_and_with_the_hole_e": [0.08, -0.51], "range_of_the_like_atoms'_initial-state_shifts_from_this_one_eV": [-0.11, 0.17], "correction_for_the_hole's_images_already_included_eV": 0.0}}, {"line": "W 4f7/2", "atom": "W9", "which_is": "surface W bonded to H and 10 W, and to N of the species", "atoms_like_it_with_itself": 1, "bond_lengths_ang": {"H": [1.89], "W": "2.70 to 3.33", "species N": [2.24]}, "height_over_the_clean_face's_outermost_heavy_atom_ang": 0.2, "binding_energy_eV": {"r²SCAN": 31.4, "RPBE": 31.39, "PBEsol": 31.39}, "shifts": [{"from": "the substrate's own line", "eV": {"r²SCAN": 0.01, "RPBE": 0.0, "PBEsol": 0.0}, "initial-state_part_in_r²SCAN_eV": 0.16, "final-state_part_in_r²SCAN_eV": -0.15}], "in_r²SCAN": {"bader_charge_without_and_with_the_hole_e": [0.34, -0.24], "correction_for_the_hole's_images_already_included_eV": 0.0}}], "agreement_of_the_functionals": {"shifts_whose_sign_they_agree_on": 8, "shifts_whose_sign_they_disagree_on": 0, "other_shifts_within_0.1_eV_of_zero_in_one_or_more": 1, "their_mean_span": "0.13 eV, or 33% of the shifts' mean size"}, "clean_face's_top_atoms'_binding_energies_in_r²SCAN_eV": ["W bonded to 10 W, 0.0 Å deep: 31.16", "W bonded to 14 W, 2.2 Å deep: 31.40"], "structure": {"about": "In Å, with z along the outward normal. The atoms with lines are numbered, and the rest of the species and the slab's nearest atoms follow.", "cell_ang": [[10.951, 0.0, 0.0], [-3.65, 10.325, 0.0], [0.0, 0.0, 24.0]], "atoms": ["Ti1 0.00 0.00 0.00", "N2 1.76 0.90 -0.34", "C3 2.84 0.11 -0.87", "N4 0.17 -0.11 1.94", "C5 1.43 -0.53 2.51", "W6 1.54 0.92 -2.54", "W7 -5.81 -1.72 -2.70", "W8 4.21 0.88 -2.68", "W9 -0.42 -1.77 -2.54", "C -0.83 0.00 2.98", "H -0.92 -0.94 3.55", "H -0.56 0.78 3.71", "H -1.81 0.24 2.58", "H 1.80 0.21 3.24", "H 2.20 -0.66 1.75", "H 1.33 -1.49 3.05", "C -1.86 -2.21 0.25", "N -0.52 -1.96 -0.31", "C 0.39 -2.91 0.35", "H -1.87 -2.03 1.33", "H -2.61 -1.56 -0.22", "H -2.17 -3.25 0.06", "H 1.43 -2.66 0.14", "H 0.21 -3.93 -0.04", "H 0.21 -2.92 1.43", "C -2.64 1.38 0.40", "N -1.42 1.38 -0.41", "C -1.10 2.71 -0.93", "H -2.94 0.36 0.63", "H -3.47 1.85 -0.15", "H -2.48 1.93 1.34", "H 0.05 -0.07 -1.88", "H -1.88 3.44 -0.58", "H -0.13 3.10 -0.54", "C 2.19 2.01 0.51", "H 2.84 -0.93 -0.47", "H 3.86 0.52 -0.59", "H 1.34 2.65 0.77", "H 2.63 1.63 1.44", "H 2.93 2.63 -0.01", "W -1.39 0.93 -2.56", "H -7.28 -2.63 -1.59", "W -2.24 3.53 -2.73", "W 0.54 3.48 -2.68", "W 2.40 -1.70 -2.66", "W -3.14 -1.71 -2.71", "W 6.88 0.87 -2.71", "W -6.78 -2.98 -4.86", "W 3.25 -0.39 -4.85", "W -4.95 -0.39 -4.87", "W 5.10 2.19 -4.88", "W 0.53 -4.29 -2.71", "W -4.93 -4.30 -2.69", "W 2.36 2.18 -4.85", "W -1.30 -2.98 -4.87", "W 3.26 3.48 -2.71", "W 0.52 -0.38 -4.82", "W -2.21 -4.30 -2.73", "W -4.04 -2.98 -4.86", "W 5.99 3.45 -2.71", "W -7.68 -4.26 -2.70", "W 1.42 -2.96 -4.85", "W -2.20 -0.41 -4.85", "W -0.37 2.18 -4.84"]}, "run_times": ["the ground state of a slab in VASP, in PBEsol and then RPBE and then r²SCAN (101 atoms): 8,587 s on 16 vCPUs (AMD EPYC).", "a core hole of a slab in VASP, in PBEsol and then RPBE and then r²SCAN, 9 runs (101 atoms): 4,464 to 11,343 s each on 16 vCPUs (AMD EPYC, Intel Xeon)."]}